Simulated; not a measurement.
{"formula": "Fe(SO4)2", "space_group": "C2/m", "property": "electric field gradients and quadrupole couplings", "method": {"name": "r²SCAN+U+rVV10 (U = 2.5 eV on Fe)", "program": "dft", "known_error": "In our tests on 74 crystals, none a known magnet or with a U, 83 quadrupole couplings lay typically 10% from the measured ones, but small ones can be far off, and in four salts with nearly degenerate d orbitals Fe's Mössbauer splittings were mostly 1.6 to 3 times too large."}, "notes": ["The gradients are for atoms at rest. Vzz is the tensor's principal value of largest size. A coupling is the size of eQVzz/h, for the isotope's tabulated quadrupole moment Q (Stone, IAEA, INDC(NDS)-0833, 2021). A site's number counts its element's sites in the structure's order.", "The gradients are those of the magnetic state, whose order, uneven filling of the orbitals or slight distortion can give a site a gradient or an asymmetry that the structure's symmetry forbids. Where it makes a site's atoms differ, the largest is given. An NQR line leaves out the hyperfine field of that order, which would split it.", "The remaining notes are on the crystal's structure and ground state.", "r²SCAN+U+rVV10 can choose the wrong magnetic order, or give one to a crystal that really has none."], "caution": "Some of these results are doubtful; see the notes after them.", "structure": {"cell": {"a": 8.175, "b": 5.27, "c": 6.115, "beta": 90.75}, "sites": [["Fe", "2a", 0, 0, 0], ["S", "4i", 0.3556, 0, 0.7508], ["O", "4i", 0.2343, 0, 0.9279], ["O", "4i", 0.2826, 0, 0.532], ["O", "8j", 0.0391, 0.2724, 0.2248]], "relaxed_in": "r²SCAN+U+rVV10 (U = 2.5 eV on Fe)", "starting_structure": "a calculated one from the Alexandria database"}, "values": {"sites": {"Fe": {"Vzz_1e21_V_per_m2": 2.38, "asymmetry": 0.21}, "S": {"Vzz_1e21_V_per_m2": -2.36, "asymmetry": 0.31, "isotope": "33S", "quadrupole_coupling_size_MHz": 3.95, "highest_NQR_line_MHz": 2.01}, "O1": {"Vzz_1e21_V_per_m2": 14.3, "asymmetry": 0.12, "Vzz_axis": "towards a neighbouring S", "isotope": "17O", "quadrupole_coupling_size_MHz": 8.86, "highest_NQR_line_MHz": 2.65}, "O2": {"Vzz_1e21_V_per_m2": -11.8, "asymmetry": 0.58, "Vzz_axis": "at 89° to its shortest bond (to S)", "isotope": "17O", "quadrupole_coupling_size_MHz": 7.31, "highest_NQR_line_MHz": 2.07}, "O3": {"Vzz_1e21_V_per_m2": 12.9, "asymmetry": 0.3, "Vzz_axis": "towards a neighbouring S", "isotope": "17O", "quadrupole_coupling_size_MHz": 7.96, "highest_NQR_line_MHz": 2.35}}}, "ground_state": {"method": "r²SCAN+U+rVV10", "program": "dft", "energy_above_hull_meV_per_atom": 86, "magnetic_order": "ferromagnetic", "kind_of_order_is_decided_in_this_method": false}, "notes_on_the_results": {"notes": ["By Löwdin's projections, O1's p orbital along the axis of Vzz holds 1.47 electrons, and the two across it 1.79 each on average; O2's p orbital along the axis of Vzz holds 1.78 electrons, and the two across it 1.49 each on average; O3's p orbital along the axis of Vzz holds 1.47 electrons, and the two across it 1.76 each on average. These counts move charge from anions to cations, so they compare only between sites with like neighbours, and to about 0.03 electron. In our tests such counts followed large changes of a gradient, but not always those of about 10%.", "At Fe and S, a coarser mesh of k-points may change the gradient by up to a quarter, or by 0.04 × 10²¹ V/m² where it is small.", "The remaining notes are on the crystal's structure and ground state.", "The crystal's relaxation moved far from the starting structure.", "The crystal's relaxation began in space group P-3m1 with 11 atoms in the primitive cell, and didn't keep that symmetry.", "The magnetic order is undecided, since the lowest states are too close to rank with confidence.", "The electrons with a U may settle in several states, and this is the lowest that a search found in this cell.", "The crystal comes out as a metal with its U, which suits insulators: a U favours moments, and an order of charges or orbitals that would open a gap can be missed."]}, "run_times": {"this_property": ["r²SCAN+U+rVV10 single point with electric field gradients, 2 runs (11 atoms, spin-polarised): 24 s (672 k-points) and 45 s (1,344 k-points) on 16 vCPUs (AMD EPYC).", "r²SCAN+U+rVV10 single point (11 atoms, 672 k-points, spin-polarised): 34 s on 16 vCPUs (AMD EPYC).", "Together these used 27 vCPU-minutes."]}}